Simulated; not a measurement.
{"formula": "Ta2V0.75Cr0.25O6", "space_group": "P4_2/mnm", "property": "random alloy", "of": {"alloy": "Ta2V1-xCrxO6", "x": 0.25}, "method": {"name": "r²SCAN+U (U = 1 eV on V and 1 eV on Cr) on a special quasirandom cell of 108 atoms, at 0 K and without the entropy of mixing; the gap is HSE06's without spin–orbit coupling, from that cell's highest filled level to its lowest empty one", "program": "The DFT code, and icet 4.0 for the arrangement", "known_error": "In our tests on 44 magnetic insulators of 3d metals, HSE06 missed the measured gap, mostly an edge of absorption, by 0.7 eV on average, and was usually too wide."}, "notes": ["The gap is that of one small arrangement, whose outermost levels may lie on a few atoms, so it can differ in a larger cell.", "In our tests two codes' mixing energies differed by up to 1.3 meV per atom, which here would be 0.06 eV in the interaction parameter.", "HSE06 can hold up the moments of an open d shell, and open a false gap in a compound that is really a metal, or make a real gap far too wide.", "r²SCAN+U can choose the wrong magnetic order for an end member, or give one to a crystal that really has none.", "The cell holds only 3 Cr atoms, so it is a rough stand-in for a random alloy.", "The distances are means over each shared site's 6 nearest atoms.", "The formation energy is relative to bcc Ta, V's fitted energy, Cr's fitted energy and O₂'s fitted energy."], "caution": "Some of these results are doubtful; see the notes after them.", "structure": {"cell": {"a": 4.77, "c": 9.181}, "sites": [["Ta", "4e", 0, 0, 0.3311], [{"V": 0.75, "Cr": 0.25}, "2a", 0, 0, 0], ["O", "4f", 0.3124, 0.3124, 0], ["O", "8j", 0.2951, 0.2951, 0.3227]], "relaxed_in": "r²SCAN+U", "starting_structure": "one between the relaxed Ta2VO6 and CrTa2O6, both begun in the structure of Ta2VO6, which is a measured one from the Crystallography Open Database"}, "values": {"band_gap_eV": 1.47, "mixing_energy_meV_per_atom": -1.0, "interaction_parameter_eV_per_shared_site": -0.049, "formation_energy_eV_per_atom": -3.002, "net_spin_moment_μB_per_atom": null, "mean_sizes_of_spin_moments_in_atomic_spheres_μB": {"V": 2.14, "Cr": 3.08}, "density_g_per_cm3": 8.09, "volume_Å3_per_atom": 11.61, "volume_above_vegards_law_percent": -0.1, "mean_nearest_neighbour_distances_Å": {"V–O": 2.12, "Cr–O": 2.13}}, "ground_state": {"method": "r²SCAN+U", "program": "dft", "energy_above_hull_meV_per_atom": 6}, "notes_on_the_results": {"notes": ["By a learned potential, CrTa2O6 would distort in this structure and gain 4 meV per atom. Its energy and volume leave that out, while the alloy's cell was free to distort, so the mixing energy may be too low, and the departure from Vegard's law may be the distortion's.", "Among measured and predicted phases the hull is of Ta2VO6 (P4_2/mnm), Ta2O5 (C2/c), CrTaO4 (I4_1md) and Cr, and lies 7 meV per atom below the end members in this structure, from which the mixing energy is taken.", "The cell's spins were started in the antiferromagnetic order that was found for Ta2VO6, with its ions' orbitals filled as in the end members. No other start was tried, so a lower state may exist, and a real alloy's spins may be disordered. The mixing energy is taken from each end member's own lowest state, which for CrTa2O6 is antiferromagnetic.", "The cell's net moment of 0.01 μB per atom doesn't count as a value, since it depends on how this one arrangement shares the atoms between the two directions of spin.", "The structure is the supercell's average, in Ta2VO6's symmetry, and the atoms lie up to 0.13 Å from its sites. A learned potential took the relaxation's first steps, and DFT finished it.", "The lowest calculated mixture of competing phases rests on the fitted energy of Cr, with which that metal's compounds are usually off by 0.1 eV for each of its atoms, and seldom by over 0.3. Alloys and other metal-rich compounds of Cr are left out in r²SCAN+U, and one of them might lower the mixture."]}, "run_times": {"this_property": ["r²SCAN+U single point, 7 runs (18 atoms): from 8 s (100 k-points, light settings) to 17 s (192 k-points, spin-polarised) on 4 vCPUs (AMD EPYC), summing to 82 s.", "r²SCAN+U single point, 6 runs (spin-polarised): from 8 s (18 atoms, 256 k-points) to 27 s (36 atoms, 64 k-points, light settings) on 16 vCPUs (AMD EPYC), summing to 93 s.", "r²SCAN+U relaxation (18 atoms, 100 k-points, spin-polarised, 6 steps): 11 s on 16 vCPUs (AMD EPYC).", "r²SCAN+U single point with band energies, 3 runs (36 atoms, spin-polarised): from 20 s (32 k-points, bands at 14 k-points) to 72 s (96 k-points, bands at 61 k-points) on 16 vCPUs (AMD EPYC), summing to 2.4 min.", "r²SCAN+U+SOC single point with band energies (36 atoms, 32 k-points, bands at 14 k-points): 4.9 min on 16 vCPUs (AMD EPYC).", "The learned potential PET-OMat, first guess at the structure, which DFT may not use (18 atoms): 8 s on 4 vCPUs (AMD EPYC).", "r²SCAN+U single point, 8 runs (spin-polarised): from 19 s (18 atoms, 75 k-points) to 37 s (36 atoms, 12 k-points, light settings) on 4 vCPUs (Intel Xeon), summing to 3.4 min.", "r²SCAN+U single point, 7 runs (spin-polarised): from 14 s (36 atoms, 54 k-points, light settings) to 19 min (108 atoms, 45 k-points) on 16 vCPUs (Intel Xeon), summing to 22 min.", "r²SCAN+U search for the lowest filling of the orbitals, 2 runs (spin-polarised, light settings): 37 s (36 atoms, 12 k-points) and 2.1 min (18 atoms, 18 k-points) on 4 vCPUs (Intel Xeon).", "r²SCAN+U relaxation, 2 runs (spin-polarised): 21 s (18 atoms, 100 k-points, 6 steps) and 7.9 min (108 atoms, 18 k-points, 3 steps) on 16 vCPUs (Intel Xeon).", "r²SCAN+U single point with band energies, 4 runs (spin-polarised): from 70 s (36 atoms, 96 k-points, bands at 12 k-points) to 26 min (108 atoms, 45 k-points, bands at 87 k-points) on 16 vCPUs (Intel Xeon), summing to 41 min.", "The learned potential PET-OMat, relaxations of the shaken end members, with the choice of their supercell (108 atoms): 90 s on 4 vCPUs (AMD EPYC).", "icet and the learned potential PET-OMat, search for a special quasirandom structure, and its relaxation to start DFT from (108 atoms): 49 s on 4 vCPUs (AMD EPYC).", "r²SCAN+U relaxation, unconverged (108 atoms, 18 k-points, spin-polarised, 7 steps): 19 min on 16 vCPUs (Intel Xeon).", "HSE06 single point with band energies (108 atoms, 8 k-points, bands at 3 k-points, spin-polarised): 17 min on 32 vCPUs (Intel Xeon).", "Together these used 36 vCPU-hours.", "Of these, the runs added for a random alloy's supercell (methods run: r²SCAN+U, a learned potential, HSE06) used 35 vCPU-hours.", "A calculation may also rest on runs that weren't added for it.", "Its runs, timed or not, include those on its pure end members."]}}